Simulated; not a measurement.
{"formula": "TaRhGe", "space_group": "P-6m2", "property": "relaxed structure and formation energy", "method": {"name": "r²SCAN", "program": "dft", "known_error": "On alloys and other crystals with few anions or none in our tests, it missed measured formation enthalpies by 0.05 eV per atom and volumes by 1.5% on average. Its competing phases and elements may have used any of our builds. Put on one zero, their energies agreed within 0.13 meV per atom in nine of ten, but about one magnetic run in fifty ended in another state."}, "notes": ["A learned potential took the relaxation's first steps, and DFT finished it. No distortion of lower symmetry was looked for, except any that an order of spins or orbitals brings, so the crystal may be unstable against one.", "The values with spin–orbit coupling rest on a further run, with no atom moved. All the others leave it out.", "The hull is built from a list of measured and predicted phases of these elements, in the same method. Most of those were relaxed by a learned potential and then loosely by DFT, which in a few left the potential's cell as it was.", "In our tests the cohesive energies of 22 transition metals missed by 0.4 eV per atom on average, and a compound carries its elements' errors in proportion.", "The states at the Fermi level are averaged over about 0.1 eV.", "The formation energy is relative to bcc Ta, fcc Rh and diamond Ge."], "caution": "Some of these results are doubtful; see the notes after them.", "values": {"formation_energy_eV_per_atom": -0.53, "energy_above_hull_meV_per_atom": 86, "cohesive_energy_eV_per_atom": 6.29, "band_gap_eV": 0.0, "states_at_fermi_level_per_eV_per_atom": 0.21, "unenhanced_sommerfeld_coefficient_mJ_per_K2_per_mol_of_atoms": 0.49, "density_g_per_cm3": 13.01, "volume_Å3_per_atom": 15.17, "magnetic_order": "none", "formation_energy_with_spin_orbit_eV_per_atom": -0.528, "band_gap_with_spin_orbit_eV": 0.0, "states_at_fermi_level_with_spin_orbit_per_eV_per_atom": 0.23, "dimensions_of_bonding": 3, "is_polar": false, "nearest_neighbours_Å": {"Rh–Ge": 2.47, "Ta–Rh": 2.86}, "neighbours": {"Ta": "6 Rh at 2.86 Å, 6 Ge at 2.86 Å and 2 Ta at 2.86 Å", "Rh": "3 Ge at 2.47 Å, 6 Ta at 2.86 Å and 2 Rh at 2.86 Å", "Ge": "3 Rh at 2.47 Å, 6 Ta at 2.86 Å and 2 Ge at 2.86 Å"}, "lowest_mixture_of_other_formulas": [{"formula": "Ta5Ge3", "space_group": "I4/mcm", "share_of_atoms": 0.41, "formation_energy_eV_per_atom": -0.418, "structure_is_from": "our own calculations"}, {"formula": "Ta2Rh5Ge", "space_group": "Pbam", "share_of_atoms": 0.308, "formation_energy_eV_per_atom": -0.62, "structure_is_from": "Alexandria"}, {"formula": "RhGe", "space_group": "Pnma", "share_of_atoms": 0.282, "formation_energy_eV_per_atom": -0.558, "structure_is_from": "the Materials Project"}], "energy_above_that_mixture_meV_per_atom": -10}, "structure": {"cell": {"a": 4.286, "c": 2.861}, "sites": [["Ta", "1a", 0, 0, 0], ["Rh", "1d", "1/3", "2/3", 0.5], ["Ge", "1f", "2/3", "1/3", 0.5]], "relaxed_in": "r²SCAN", "before_relaxation": {"source": "a calculated one from the Alexandria database", "space_group": "P-6m2", "cell": {"a": 4.316, "c": 2.889}, "sites": [["Ta", "1a", 0, 0, 0], ["Rh", "1d", "1/3", "2/3", 0.5], ["Ge", "1f", "2/3", "1/3", 0.5]]}}, "notes_on_the_results": {"notes": ["The crystal lies 86 meV per atom above another structure of this formula, one built by analogy with a form of TaRhSn, in space group F-43m. That structure has a formation energy of −0.616 eV per atom and 17.4 Å³ per atom, and is listed with 3 atoms in its primitive cell. On its own mesh of k-points, that structure's gap is 1.4 eV in r²SCAN.", "Another structure of this formula, one from the Materials Project in space group Pnma, lies 59 meV per atom below the crystal.", "No lower state came from starting with parallel spins.", "Its electrons could fill whole bands, but these overlap the next by at least 0.94 eV."]}, "run_times": {"relaxation_and_ground_state": ["The learned potential PET-MAD, first guess at the structure, which DFT may not use (3 atoms): 9 s on 4 vCPUs (Intel Xeon).", "r²SCAN single point, 4 runs (3 atoms): from 8 s (216 k-points, spin-polarised) to 15 s (768 k-points, spin-polarised, light settings) on 4 vCPUs (Intel Xeon), summing to 42 s.", "r²SCAN relaxation (3 atoms, 1,053 k-points, 5 steps): 19 s on 4 vCPUs (Intel Xeon).", "r²SCAN relaxation (3 atoms, 5,888 k-points, 5 steps): 12 s on 16 vCPUs (Intel Xeon).", "r²SCAN single point with band energies (3 atoms, 1,134 k-points, bands at 344 k-points): 13 s on 4 vCPUs (Intel Xeon).", "r²SCAN single point with density of states (3 atoms, 3,920 k-points): 20 s on 4 vCPUs (Intel Xeon).", "r²SCAN+SOC single point with density of states (3 atoms, 3,920 k-points): 21 s on 16 vCPUs (Intel Xeon).", "Together these used 16 vCPU-minutes."]}}